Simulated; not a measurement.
{"formula": "LiNbCl6", "space_group": "R-3", "property": "point defect", "of": {"defect": "interstitial Cl"}, "method": {"name": "r²SCAN+rVV10 supercell at one k-point, searched from several starting structures in PBEsol, corrected for its size, and set against HSE06's band edges", "program": "VASP 6.6.1, with our DFT code for the band edges and the permittivity, and pydefect 0.10.1 for the correction"}, "notes": ["Charges from +3 to −1 were calculated, in a supercell of 48 atoms whose images lie 10.9 Å apart. There, at one mean-value k-point, away from Γ, VASP relaxed 16 defect structures with PBEsol, and then, with r²SCAN+rVV10, the best at each charge that the defect held. A relaxation stops, often at its first step in the second functional, once it is predicted to gain under 4 meV more in the first or 8 meV in the second, and that gain is counted. One that runs out of steps may have up to 50 meV left. The size correction (after Kumagai and Oba) uses a static permittivity of 13.7 to 18.7 by axis.", "Each charge's spin was chosen at a k-point that splits degenerate levels, and in PBEsol unless another came close there, so a higher one may be the true one. Only its likeliest places were calculated, so a lower one may have been missed. Only the nearest neighbours are listed, so longer bonds may be left out.", "The remaining notes are on the crystal's structure and ground state.", "The gap of a halide in r²SCAN+rVV10 is typically 25 to 35% too narrow, by our tests."], "caution": "Some of these results are doubtful; see the notes after them.", "structure": {"cell": {"a": 6.137, "c": 16.871}, "sites": [["Li", "3a", 0, 0, 0], ["Nb", "3b", 0, 0, 0.5], ["Cl", "18f", 0, 0.3153, 0.5805]], "relaxed_in": "r²SCAN+rVV10", "starting_structure": "a calculated one from the Alexandria database"}, "values": {"stable_charges": null, "transition_levels": null, "formation_energy_with_fermi_level_at_valence_band_top_eV": null, "formation_energy_with_fermi_level_in_mid_gap_eV": null}, "ground_state": {"method": "r²SCAN+rVV10", "program": "our DFT code", "energy_above_hull_meV_per_atom": 21, "magnetic_order": "none"}, "notes_on_the_results": {"notes": ["The perfect crystal gains by a distortion that a defect or a carrier set off in another calculation, so it is probably unstable at 0 K, and these numbers are for the undistorted form.", "The band edges are HSE06's, by our DFT code, 3.1 eV apart. Aligned by the mean electrostatic potential, HSE06's valence-band top lies 0.51 eV below r²SCAN+rVV10's, and its conduction-band bottom 0.28 eV above r²SCAN+rVV10's, whose gap is 2.33 eV with the supercell's settings. Unless it is said below, a deep level stays put while those edges move, so its depth changes by that edge's shift.", "The defect's levels aren't settled, since at a charge of +3 the whole cell rearranged. Started from the same rearrangement, the perfect supercell gains nothing that matters in PBEsol, so the rearrangement is the defect's own, and reaches too far for this cell.", "The study goes on without counting those runs of the defect, so none of the numbers below is settled. As the Fermi level rises through the gap, the defect's charge goes from +3 to +2, then +1, then −1. (+3/+2) lies 0.23 eV above the valence-band top and 2.90 eV below the conduction-band bottom. (+2/+1) lies 0.40 eV above the valence-band top and 2.73 eV below the conduction-band bottom. (+1/−1) lies 2.03 eV above the valence-band top and 1.10 eV below the conduction-band bottom. It takes more than one electron at once (negative U), and there the charge 0 lies 0.13 eV higher. A missing state could only deepen the acceptor level.", "At a charge of −1, it has 1 Li at 2.39 Å, 1 Nb at 2.43 Å and 2 Cl at 2.85 Å, and 2 Cl atoms have moved 1.0 to 1.1 Å away from it. At a charge of +1, it has 2 Cl at 2.23 Å. At a charge of +2, with one unpaired electron and 64% of the atoms' spin on two Cl, it has 2 Cl at 2.22 Å. At a charge of +3, it has 4 Cl at 2.21 to 2.40 Å, and one Li atom has moved 0.8 Å away from it.", "Formation energy, not settled: 2.19 eV with the Fermi level in mid-gap (−0.01 eV at the valence-band top and 1.55 eV at the conduction-band bottom), under the conditions of growth that favour the defect most, with a chemical potential, counted from the element at 0 K, of −1.20 eV for Cl, in equilibrium with Cl₂ gas at 1000 K and 1 bar. Under the conditions that favour it least, it costs 0.18 eV more. Where the energy is below zero, the defect would form until it had moved the Fermi level. These energies put the crystal 21 meV per atom above its competing phases of other formulas, which is within the functional's error, so it is taken as level with them, which narrows the chemical potentials' range or fixes them.", "At a charge of −1 the defect can capture a hole from the valence-band top, which frees 1.90 eV. Its luminescence isn't settled, since its levels aren't, so these numbers are only for information. The atoms then move, by 5.0 amu^½ Å in mass-weighted distance, and give 0.74 eV to phonons, so the emission peaks at 1.16 eV. Of that relaxation, 0.28 eV is the correction for the cell's size, mostly for the ions' polarisation beyond it. The motion and its forces are only those within the cell. By the forces that set off that motion, the phonons' mean energy is 25 meV, and so the Huang–Rhys factor is 30. That makes the band 0.32 eV wide at half its height in the cold, and 0.48 eV at 300 K. The two states' parabolas cross 0.46 eV up, which is the classical barrier to capture without light. Any error in HSE06's gap passes into these energies. This capture is at the level (0/−1), 1.90 eV above the valence-band top and 1.23 eV below the conduction-band bottom. That isn't among the levels above, since the state at a charge of 0 misses being stable by 0.13 eV where it comes nearest. In that state, with one unpaired electron and 85% of the atoms' spin on three Cl, it has 1 Nb at 2.43 Å, 2 Cl at 2.58 to 2.66 Å and 1 Li at 2.94 Å, and 2 Cl atoms have moved 0.7 to 0.9 Å away from it.", "At a charge of +3 at least one starting structure didn't settle, or rearranged the whole cell, and is left out. That near the valence-band top, and at so high a charge, (+3/+2) may not lie in the gap at all, given the error of the correction for the cell's size. The search stops at a charge of +3, though the defect has more electrons to lose. So a level may be missing, and the formation energy too high where the Fermi level is low.", "These further numbers aren't settled. Another state at a charge of +3 isn't counted, since the whole cell rearranged. If it is counted, then by r²SCAN+rVV10's own states, at +3, +2, +1, 0 and −1, (+3/+1) lies 0.49 eV above the valence-band top."], "on_the_method": {"known_error": "This sort of defect wasn't checked systematically, but donors' levels deeper than 0.1 eV were 0.4 eV from measured ones on average, and anion vacancies' 0.6 eV; formation energies were 0.5 eV off for Schottky and Frenkel pairs, nearly all in halides, and a like calculation of neutral oxygen vacancies was 0.8 eV off."}}, "run_times": {"this_property": ["Our DFT code, r²SCAN single point, 2 runs (8 atoms): 3 s (4×4×4 k-mesh) and 5 s (6×6×6 k-mesh) on 4 vCPUs (Intel Xeon).", "Our DFT code, r²SCAN single point with band energies, 4 runs (8 atoms): from 4 s (4×4×4 k-mesh, bands at 26 k-points) to 5 s (4×4×4 k-mesh, bands at 30 k-points) on 4 vCPUs (Intel Xeon), summing to 18 s.", "Our DFT code, HSE06 single point with band energies (8 atoms, 4×4×4 k-mesh, bands at 3 k-points): 22 s on 16 vCPUs (AMD EPYC).", "Our DFT code, r²SCAN DFPT Γ-point phonons, permittivity and Born charges with their ground state (8 atoms, 98 k-points, further k-points of its own for the field's response): 18 s on 16 vCPUs (AMD EPYC).", "pydefect, finite-size charge corrections, 20 runs: 2 to 3 s each on 4 vCPUs (AMD EPYC), summing to 42 s.", "Its runs, timed or not, include those on the perfect crystal, and any on an element, but not those behind its hull of competing phases."]}}